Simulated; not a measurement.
{"series": "TaH(Cp)* → TaH* + (Cp)* (Cp is cyclopentadienyl, C5H5), on the clean faces of conductors", "what_changes": "the face", "about": "These values are gathered from the members' own records, and the series may have further members that aren't given here. A pair of members is compared in the methods that have both. The methods disagree on it if two put it in opposite orders, each by more than any stated margin, and it's otherwise too close to tell if one is within that margin. Signs are counted likewise. A percentage is null where the mean size is within the margin. Agreement between methods doesn't show that they're right.", "quantities": [{"quantity": "the reaction's energy, in eV", "methods_and_checks": ["Plane-wave PAW DFT. rev-vdW-DF2 made the structures and vibrations, from starts that learned potentials proposed, and r²SCAN+rVV10, optB88-vdW and RPBE are single points on those structures. optB88-vdW is close kin to rev-vdW-DF2, so their agreement shows little, and RPBE has no dispersion, so it binds large fragments too weakly. A star marks what is adsorbed. Each fragment is alone in its cell on a clean face, where a film that grows is crowded and rough. Energies are electronic, with no zero-point energy unless they say so. Against 9 binding energies of H, O and small molecules on Ru, Rh and Ir, derived from measurements, the mean absolute error was 0.33 eV (29% of the mean size) in rev-vdW-DF2, 0.49 (43%) in r²SCAN+rVV10, 0.33 (29%) in optB88-vdW and 0.29 (25%) in RPBE. In rev-vdW-DF2, all of them were too strong. RPBE's error is mostly that of NH₃ and two alkanes, which it binds too weakly or not at all. In rev-vdW-DF2, 7 differences between them of over 0.2 eV (0.61 on average) were 25% off, and 100% had the right sign. So rev-vdW-DF2 missed our pass mark (0.2 eV and 25%, with differences under 50% off and 85% right in sign). Trends between faces are barely tested. No measured case had a halogen, a precursor or a large ligand, or was on Mo or a compound. In all 26 whole reactions that were checked against tabulated enthalpies (of metal halides, carbonyls and RuO₄), all four methods put the way from the gaseous precursor to the film too far uphill, by a mean 1.6 to 1.9 eV a molecule (47% to 57% of the mean size). Their spread doesn't show this error, and how it's shared among the steps is unknown."], "members": [{"member": "TaSi₂(10-12)", "note": "TaH* moves an atom of the slab by 1.32 Å, so it doesn't simply lie on the face as that was cut.", "rev-vdW-DF2": 2.36, "r²SCAN+rVV10": 2.49, "optB88-vdW": 2.32, "RPBE": 2.6}, {"member": "ε-TaN(10-11)", "rev-vdW-DF2": 1.07, "r²SCAN+rVV10": 1.08, "optB88-vdW": 1.13, "RPBE": 1.81}], "agreement": {"margin": 0.05, "all methods but RPBE": {"on_each_member's_sign": {"agree": 2, "disagree": 0}, "on_each_pair's_order": {"agree": 1, "disagree": 0}}, "all methods": {"on_each_member's_sign": {"agree": 2, "disagree": 0}, "on_each_pair's_order": {"agree": 1, "disagree": 0}}, "r²SCAN+rVV10 against rev-vdW-DF2": {"on_each_member's_sign": {"agree": 2, "disagree": 0}, "on_each_pair's_order": {"agree": 1, "disagree": 0}, "mean_difference": 0.07, "mean_absolute_difference_as_percent_of_the_mean_size": 4.1, "mean_absolute_difference_in_changes_between_members_as_percent_of_their_mean_size": 9.3}, "optB88-vdW against rev-vdW-DF2": {"on_each_member's_sign": {"agree": 2, "disagree": 0}, "on_each_pair's_order": {"agree": 1, "disagree": 0}, "mean_difference": 0.01, "mean_absolute_difference_as_percent_of_the_mean_size": 2.9, "mean_absolute_difference_in_changes_between_members_as_percent_of_their_mean_size": 7.8}, "RPBE against rev-vdW-DF2": {"on_each_member's_sign": {"agree": 2, "disagree": 0}, "on_each_pair's_order": {"agree": 1, "disagree": 0}, "mean_difference": 0.49, "mean_absolute_difference_as_percent_of_the_mean_size": 28.6, "mean_absolute_difference_in_changes_between_members_as_percent_of_their_mean_size": 38.8}}}, {"quantity": "the barrier, as the rise from the reactants to the highest of them, the top and the products, in eV", "methods_and_checks": ["Plane-wave PAW DFT. rev-vdW-DF2 made the structures and vibrations, from starts that learned potentials proposed, and r²SCAN+rVV10, optB88-vdW and RPBE are single points on those structures. optB88-vdW is close kin to rev-vdW-DF2, so their agreement shows little, and RPBE has no dispersion, so it binds large fragments too weakly. A star marks what is adsorbed. Each fragment is alone in its cell on a clean face, where a film that grows is crowded and rough. Energies are electronic, with no zero-point energy unless they say so. Against 15 barriers of small molecules on Ru, Rh, Ir and NiAl, derived from measurements (three are those of functionals that match molecular beams, one of them RPBE), the mean absolute error was 0.41 eV (46% of the mean size) in rev-vdW-DF2, 0.50 (55%) in r²SCAN+rVV10, 0.35 (39%) in optB88-vdW and 0.16 (18%) in RPBE. On average rev-vdW-DF2 put the 7 from the gas 0.56 eV (77%) too low, the 5 splittings on the surface 0.29 eV (31%) too low and the 3 recombinations 0.28 eV (22%) too high. In rev-vdW-DF2, 29 differences between them of over 0.2 eV (0.87 on average) were 58% off, and 86% had the right sign. So rev-vdW-DF2 missed our pass mark (0.2 eV and 25%, with differences under 50% off and 85% right in sign). RPBE met it. Trends between faces are barely tested. No measured case had a halogen, a precursor or a large ligand, or was on Mo or a silicide. In all 26 whole reactions that were checked against tabulated enthalpies (of metal halides, carbonyls and RuO₄), all four methods put the way from the gaseous precursor to the film too far uphill, by a mean 1.6 to 1.9 eV a molecule (47% to 57% of the mean size). Their spread doesn't show this error, and how it's shared among the steps is unknown."], "members": [{"member": "TaSi₂(10-12)", "note": "TaH* moves an atom of the slab by 1.32 Å, so it doesn't simply lie on the face as that was cut.", "rev-vdW-DF2": 2.91, "r²SCAN+rVV10": 3.2, "optB88-vdW": 2.85, "RPBE": 3.04}, {"member": "ε-TaN(10-11)", "note": "On the lowest proposed path DFT couldn't converge this step's saddle, so the barrier is only an estimate, which may be too high or too low. ", "r²SCAN+rVV10": 2.33, "optB88-vdW": 2.12, "RPBE": 2.35}]}]}